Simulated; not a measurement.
{"formula": "La5Zn2Ga5", "space_group": "C2/m", "property": "optical response and colour of a metal", "method": {"name": "r²SCAN", "program": "dft", "known_error": "In our tests on 21 metals, its reflectance near 633 nm missed the measured one by 4 percentage points in the median, but by 19 to 28 in copper, TiN and AuAl₂, and in an earlier test by 38 in VN."}, "notes": ["The spectrum is that of independent particles, without local fields or spin–orbit coupling. The free electrons' damping isn't calculated, but taken as 0.1 eV. The transitions between bands are smeared by 0.1 eV, and their lifetimes, which would smooth peaks and dips, are left out.", "A reflectance is a flat surface's at normal incidence, and the colour is that of its mirror reflection in daylight. They and ε are means over polarisations. The film is free-standing and has that mean ε, and the sunlight is AM1.5G. The sphere is far smaller than the wavelength, and a value for a range is a mean over photon energy.", "r²SCAN misplaces the f levels of La, so the transitions from or to them are unreliable.", "The lowest plasmon is taken as the first energy at which ε₁ rises through zero with an ε₂ under 2, or under 5 if that zero is sharp. The strongest peak of energy loss can lie far higher. Over 8 eV ε₁ often grazes zero, so the plasmon can be many eV wide, and another zero could have counted. Its energy hasn't been tested against measurement."], "structure": {"cell": {"a": 15.606, "b": 4.383, "c": 11.498, "beta": 128.86}, "sites": [["La", "2a", 0, 0, 0], ["La", "4i", 0.2987, 0, 0.3991], ["La", "4i", 0.3693, 0, 0.1923], ["Zn", "4i", 0.4068, 0, 0.7504], ["Ga", "2c", 0, 0, 0.5], ["Ga", "4i", 0.0722, 0, 0.3472], ["Ga", "4i", 0.3154, 0, 0.8804]], "relaxed_in": "r²SCAN", "starting_structure": "a calculated one from the Alexandria database"}, "values": {"unscreened_plasma_energy_of_free_electrons_eV": 2.45, "least_unscreened_plasma_energy_over_polarisations_eV": 2.1, "polarisation_of_plasmon_and_onset": "in the direction in which the crystal conducts best", "lowest_plasmon_eV": 12.59, "interband_onset_eV": null, "reflectance_percent": {"450 nm": 53, "550 nm": 54, "633 nm": 54, "650 nm": 53}, "permittivity_at_633_nm": {"ε1": -0.24, "ε2": 20}, "interband_ε2": {"0.5 eV": 73, "0.75 eV": 57, "1 eV": 34, "1.25 eV": 24, "1.5 eV": 23, "2 eV": 19, "3 eV": 11, "5 eV": 7.7}, "plasmonic_quality_−ε1/ε2_at_633_nm": 0.01, "colour_CIELAB": {"L*": 78, "a*": -1, "b*": 1, "C*": 1}, "sunlight_absorbed_by_an_opaque_piece_percent": 42, "daylight_through_a_10_nm_film_percent": 25, "width_of_hyperbolic_range_eV": 0.0, "absorption_of_a_small_sphere_in_water_um2_per_um3": {"400 to 700 nm": 18, "700 to 1350 nm": 5.9}, "mean_interband_ε2_from_800_to_2500_nm": 40}, "ground_state": {"method": "r²SCAN", "program": "dft", "energy_above_hull_meV_per_atom": 83, "magnetic_order": "none"}, "notes_on_the_results": {"notes": ["The free electrons' plasma energy is 2.45 eV (2.6 along b, 2.6 at 51° from c and 2.1 at 12° from a). The plasmon is given for light polarised in the direction in which the crystal conducts best. That polarisation's ε₁ first rises through zero at 1.85 eV, but with an ε₂ of 16 that is too damped to count as a plasmon. The lowest zero that is sharp, or has little loss, is the plasmon at 12.59 eV.", "For light polarised in the direction in which the crystal conducts best, the ε₂ of the transitions between bands is already over 1 at 0.3 eV, the lowest energy that is looked at, so no onset is given. A clear window, in which it stays under 1 just above the plasmon, is looked for only where the plasmon lies under 5 eV.", "At 633 nm, by axis, ε is −2.6 + 15i at 58° from a, 0.00 + 16i along b and 1.9 + 28i at 19° from c. Depending on the polarisation, the reflectance runs from 50 to 58%, a contrast of 7 points by the unrounded values.", "The absorption of a small sphere of it in water has no strong, clear peak between 0.5 and 5 eV, but rises to 62 μm² per μm³ by 5 eV. The sphere's plasmon needs ε₁ near −3.5 and a small ε₂.", "From 3.76 eV to 5.12 eV, ε₁ is negative for one polarisation and positive for another, and that is the widest of several such stretches. But to count as hyperbolic it has to be larger in size than ε₂ in both, and no such range is 0.05 eV wide. Within that stretch it comes nearest at 4.24 eV, where ε is −2.3 + 9.6i at 10° from c and 1.1 + 7.2i at 49° from a."]}, "run_times": {"this_property": ["r²SCAN single point with independent-particle optics (12 atoms, 200 k-points, 100-point k-mesh for the optics, 218 bands, k·p interpolation between the k-points): 56 s on 16 vCPUs (AMD EPYC)."]}}